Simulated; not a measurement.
{"formula": "CaMgAg2", "space_group": "R-3m", "property": "Bader charges", "method": {"name": "r²SCAN, with Bader's analysis of the density", "program": "our DFT code", "known_error": "In our tests on over 100 crystals, our DFT code's and VASP's mean charges of an element differed by 0.01 e in the median, and by about 0.3 e at most, in perchlorates, where our DFT code's match a calculation with all the electrons."}, "notes": ["A Bader charge is not an oxidation state: in a salt it's usually smaller, and in an alloy it also counts how the atoms share the space.", "Our own script averages the atoms' charges, and gives any maximum of the density on a bond between two like atoms of a non-metal or metalloid to those atoms.", "Electrons between the atoms, as in an electride, count as an atom's unless the density has a maximum there."], "structure": {"cell": {"a": 4.754, "c": 14.009}, "sites": [["Ca", "3a", 0, 0, 0], ["Mg", "3b", 0, 0, 0.5], ["Ag", "6c", 0, 0, 0.2153]], "relaxed_in": "r²SCAN", "starting_structure": "a calculated one from the Alexandria database"}, "values": {"mean_charges_e": {"Ca": 1.38, "Mg": 1.38, "Ag": -1.38}, "mean_basin_volumes_Å3": {"Ca": 14.9, "Mg": 9.0, "Ag": 33.8}}, "ground_state": {"method": "r²SCAN", "program": "our DFT code", "energy_above_hull_meV_per_atom": 37, "magnetic_order": "none"}, "run_times": {"this_property": ["Our DFT code, r²SCAN single point with Bader charges (4 atoms, 14×14×14 k-mesh): 18 s on 4 vCPUs (AMD EPYC)."]}}